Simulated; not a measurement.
{"formula": "Cu2MnIn", "space_group": "Fm-3m", "property": "plasma frequency and Fermi velocity", "method": {"name": "r²SCAN", "program": "The DFT code and BoltzTraP2 26.3.1", "known_error": "In our tests on 28 metals, its plasma frequencies missed the measured ones by 13% in the median and were mostly too high, most of all in the magnets Fe and FeSn, at 1.7 and 2.6 times the measured."}, "notes": ["BoltzTraP2 interpolated the bands from 120 irreducible k-points. The sums over the Fermi surface are at 300 K, without spin–orbit coupling. The plasma frequency is Drude's, unscreened. All electrons are taken to have one mean free path λ, which isn't calculated. Correlations that make electrons heavier are left out.", "These are the figures of the magnetic order that is given, and can change much with that order.", "The remaining notes are on the crystal's structure and ground state.", "r²SCAN can give a metal moments that are too large, or that the real one lacks, and can choose the wrong order."], "values": {"plasma_frequency_eV": 7.17, "rms_fermi_velocity_1e5_m_per_s": 9.16, "resistivity_times_mean_free_path_1e-16_ohm_m2": 9.79, "spin_polarisation_of_current_percent": 53}, "structure": {"cell": {"a": 6.171}, "sites": [["Cu", "8c", 0.25, 0.25, 0.25], ["Mn", "4a", 0, 0, 0], ["In", "4b", 0.5, 0.5, 0.5]], "relaxed_in": "r²SCAN", "starting_structure": "a measured one from the Crystallography Open Database"}, "ground_state": {"method": "r²SCAN", "program": "dft", "energy_above_hull_meV_per_atom": 25, "magnetic_order": "ferromagnetic"}, "notes_on_the_results": {"notes": ["The mean plasma frequency is 6.27 eV for the majority spin and 3.47 eV for the minority spin, which add in squares. In these sums the two spins have 0.13 and 0.21 states per eV and atom, with root-mean-square velocities of 13.0 and 5.63 × 10⁵ m/s. With one relaxation time, the current's spin polarisation is 53%, in favour of the majority spin."]}, "run_times": {"this_property": ["r²SCAN single point with band energies, 3 runs (4 atoms, 15×15×15 k-mesh, spin-polarised): from 16 s (bands at 56 k-points) to 23 s (bands at 320 k-points) on 4 vCPUs (AMD EPYC), summing to 57 s.", "BoltzTraP2, band interpolation and Boltzmann transport, 2 runs (4 atoms, 7 bands): 16 s (56 irreducible k-points) and 19 s (120 irreducible k-points) on 4 vCPUs (AMD EPYC).", "Together these used 6.1 vCPU-minutes."]}}